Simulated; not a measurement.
{"formula": "RbFePaO4", "space_group": "Imma", "property": "electric field gradients and quadrupole couplings", "method": {"name": "r²SCAN+U (U = 2.5 eV on Fe)", "program": "dft", "known_error": "In our tests on 74 crystals, none a known magnet or with a U, 83 quadrupole couplings lay typically 10% from the measured ones, but small ones can be far off, and in four salts with nearly degenerate d orbitals Fe's Mössbauer splittings were mostly 1.6 to 3 times too large."}, "notes": ["The gradients are for atoms at rest. Vzz is the tensor's principal value of largest size. A coupling is the size of eQVzz/h, for the isotope's tabulated quadrupole moment Q (Stone, IAEA, INDC(NDS)-0833, 2021). A site's number counts its element's sites in the structure's order.", "Spin–orbit coupling is left out, which can move the gradients at and beside Pa. In our tests it moved some heavy elements' by next to nothing, and Bi's in Bi₂Se₃ by over half.", "The gradients are those of the magnetic state, whose order, uneven filling of the orbitals or slight distortion can give a site a gradient or an asymmetry that the structure's symmetry forbids. Where it makes a site's atoms differ, the largest is given. An NQR line leaves out the hyperfine field of that order, which would split it.", "The remaining notes are on the crystal's structure and ground state.", "Few compounds of Pa have been made, so a missing competing phase is likelier than usual.", "In our tests on oxides, the gap in r²SCAN with a U missed measured ones by 0.5 eV on average, and was about as often too wide as too narrow.", "r²SCAN+U can choose the wrong magnetic order, or give one to a crystal that really has none."], "caution": "Some of these results are doubtful; see the notes after them.", "structure": {"cell": {"a": 7.361, "b": 7.679, "c": 8.254}, "sites": [["Rb", "4e", 0, 0.25, 0.6658], ["Fe", "4a", 0, 0, 0], ["Pa", "4c", 0.25, 0.25, 0.25], ["O", "8h", 0, 0.0725, 0.24], ["O", "8i", 0.195, 0.25, 0.0074]], "relaxed_in": "r²SCAN+U (U = 2.5 eV on Fe)", "starting_structure": "a calculated one from the Alexandria database"}, "values": {"sites": {"Rb": {"Vzz_1e21_V_per_m2": -6.45, "asymmetry": 0.81, "Vzz_axis": "along b", "isotope": "87Rb", "quadrupole_coupling_size_MHz": 20.8, "highest_NQR_line_MHz": 11.5}, "Fe": {"Vzz_1e21_V_per_m2": 10.5, "asymmetry": 0.02}, "Pa": {"Vzz_1e21_V_per_m2": null}, "O1": {"Vzz_1e21_V_per_m2": -3.48, "asymmetry": 0.68, "isotope": "17O", "quadrupole_coupling_size_MHz": 2.15, "highest_NQR_line_MHz": 0.601}, "O2": {"Vzz_1e21_V_per_m2": 3.81, "asymmetry": 0.53, "isotope": "17O", "quadrupole_coupling_size_MHz": 2.36, "highest_NQR_line_MHz": 0.674}}}, "ground_state": {"method": "r²SCAN+U", "program": "dft", "energy_above_hull_meV_per_atom": 229, "magnetic_order": "antiferromagnetic", "kind_of_order_is_decided_in_this_method": false}, "notes_on_the_results": {"notes": ["In 10²¹ V/m², Vzz comes out as −100 (asymmetry 0.30) at Pa. That isn't given as a value, since the f shell may be partly filled, and this calculation can't be relied on for which of its orbitals are filled.", "Where the asymmetry is near 1, Vzz's sign and axis say little.", "The remaining notes are on the crystal's structure and ground state.", "The lowest calculated mixture of competing phases rests on the fitted energy of Fe, with which that metal's compounds are usually off by 0.1 eV for each of its atoms, and seldom by over 0.3. Alloys and other metal-rich compounds of Fe are left out in r²SCAN+U, and one of them might lower the mixture.", "The magnetic order is undecided, since the lowest states are too close to rank with confidence.", "The electrons with a U may settle in several states, and this is the lowest that a search found in this cell."]}, "run_times": {"this_property": ["r²SCAN+U single point with electric field gradients (28 atoms, 96 k-points, spin-polarised): 44 s on 16 vCPUs (Intel Xeon)."]}}